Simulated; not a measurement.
{"formula": "KNiTc2O8", "space_group": "C2/m", "property": "band gap", "method": {"name": "HSE06, without phonons or spin–orbit coupling", "program": "dft", "known_error": "In our tests HSE06 and r²SCAN disagreed on which magnets are half-metals, as on Co₂MnSi and Co₂FeSi, and we have no test of one spin's gap against measurement."}, "notes": ["HSE06 exaggerates a metal's splitting of the spins, and can make a half-metal of one that really has no such gap, or no moments.", "The calculation keeps the crystal's symmetry, so it could miss a gap that needs orbitals or charges to order, or atoms to pair.", "Spin–orbit coupling, which is left out, can open a gap in a partly filled 4d or 5d shell.", "An atomic sphere holds only a third to three quarters of a 4d or 5d ion's spin.", "The remaining notes are on the crystal's structure and ground state.", "r²SCAN+U can choose the wrong magnetic order, or give one to a crystal that really has none.", "With a U, an order of the d orbitals can distort a crystal far more than it really does."], "caution": "The crystal's structure or ground state is in some doubt; see the notes after the results.", "values": {"band_gap_eV": 0.0, "gap_of_one_spin_eV": 4.11, "sizes_of_the_largest_moments_within_atomic_spheres_μB": {"Ni": 1.66, "Tc": 0.2}}, "structure": {"cell": {"a": 8.738, "b": 5.716, "c": 7.72, "beta": 96.17}, "sites": [["K", "2a", 0, 0, 0], ["Ni", "2c", 0, 0, 0.5], ["Tc", "4i", 0.3802, 0, 0.7111], ["O", "4i", 0.229, 0, 0.5461], ["O", "4i", 0.3099, 0, 0.91], ["O", "8j", 0.0082, 0.2491, 0.3099]], "relaxed_in": "r²SCAN+U (U = 2.4 eV on Ni)", "starting_structure": "a calculated one from the Alexandria database"}, "ground_state": {"method": "r²SCAN+U", "program": "dft", "energy_above_hull_meV_per_atom": 65, "band_gap_eV": 0.0, "magnetic_order": "ferromagnetic", "kind_of_order_is_decided_in_this_method": false}, "notes_on_the_results": {"notes": ["The bands touch, cross or nearly do, so any gap is under 0.05 eV.", "The band edges aren't followed once the gap has closed, so how far the bands overlap or have crossed is unknown.", "It is a half-metal in HSE06: the majority spin has a gap of 4.11 eV, with the Fermi level about 3.2 eV above the gap's lower edge.", "In r²SCAN+U it is a half-metal too.", "The remaining notes are on the crystal's structure and ground state.", "The crystal's relaxation moved far from the starting structure.", "The crystal's relaxation began in space group P-3m1 with 12 atoms in the primitive cell, and didn't keep that symmetry.", "The magnetic order is undecided, since the lowest states are too close to rank with confidence.", "The ground state's Fermi level lies about 0.3 eV above a gap of about 2.5 eV, with 1 electron between them for every 12 atoms.", "The crystal comes out as a metal with its U, which suits insulators: a U favours moments, and an order of charges or orbitals that would open a gap can be missed."]}, "run_times": {"this_property": ["HSE06 single point with band energies, 4 runs (12 atoms, 75 k-points, spin-polarised): from 50 s to 63 s (both of those: bands at 12 k-points) on 16 vCPUs (AMD EPYC), summing to 3.7 min.", "PBEsol+U single point, 2 runs (12 atoms, 18 k-points, spin-polarised): 7 to 9 s each on 4 vCPUs (AMD EPYC).", "PBEsol+U search for the lowest filling of the orbitals (12 atoms, 18 k-points, spin-polarised, light settings): 42 s on 4 vCPUs (AMD EPYC).", "Together these used 63 vCPU-minutes."]}}